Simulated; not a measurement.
{"formula": "WB", "space_group": "I4_1/amd", "property": "relaxed structure and ground state", "method": {"name": "vdW-DF2", "program": "VASP 6.6.1", "in_general": "The crystal is relaxed with density functional theory in VASP, a plane-wave PAW code, using vdW-DF2, a nonlocal van der Waals functional, with spin. DFT starts from a learned potential's guess (PET-MAD or PET-OMat) where that lies near the starting structure, and from the starting structure too where the guess goes far. A few collinear magnetic orders are tried wherever a moment survives, and the relaxation keeps the starting symmetry unless such an order lowers it. All this is at 0 K, for perfectly ordered crystals, without zero-point energy, spin–orbit coupling or a Hubbard U. VASP gives the energies, forces and stresses, and our own optimiser moves the atoms and the cell, with the stress corrected for the finite cutoff."}, "values": {"volume_Å3_per_atom": 10.96, "density_g_per_cm3": 14.75, "formation_energy_eV_per_atom": -0.162, "band_gap_eV": 0.0, "magnetic_order": "none"}, "structure": {"origin_choice": 2, "cell": {"a": 3.186, "c": 17.268}, "sites": [["W", "8e", 0, 0.25, 0.0719], ["B", "8e", 0, 0.25, 0.2195]], "relaxed_in": "vdW-DF2", "starting_structure": "a measured one from the Crystallography Open Database", "before_relaxation": {"space_group": "I4_1/amd", "origin_choice": 2, "cell": {"a": 3.115, "c": 16.93}, "sites": [["W", "8e", 0, 0.25, 0.072], ["B", "8e", 0, 0.25, 0.227]]}}, "measured": ["Measured at an unlisted temperature: a = 3.115 Å and c = 16.930 Å (Wyckoff, Crystal Structures, volume 1, 1963; COD 9008954). The relaxed volume is 6.7% larger. In the measured cell, the relaxed fractional coordinates put every atom within 0.13 Å of its measured place. One B atom's 2 nearest B in the measured crystal lie at a mean of 1.74 Å, and in the relaxed one the same atoms lie at a mean of 1.91 Å. Either the calculation or the measurement may be at fault, since published coordinates are often much less sure than the cell."], "notes_on_the_results": {"notes": ["Relaxed WB: space group I4_1/amd, 8 atoms in the primitive cell, 10.96 Å³ per atom, 14.75 g/cm³", "Neighbours: W has 7 B (4 at 2.36, 2 at 2.38 and 1 at 2.55 Å) and 10 W (4 at 2.91, 2 at 2.95 and 4 at 3.19 Å). B has 2 B at 1.91 Å (113° apart) and 7 W (4 at 2.36, 2 at 2.38 and 1 at 2.55 Å).", "Formation energy: −0.162 eV per atom, from bcc W (space group Im-3m) and α-rhombohedral B (space group R-3m).", "Magnetism: no moments. No lower state came from starting with parallel spins.", "Band gap (vdW-DF2): none, so it is a metal. The density of states at the Fermi level, averaged over about 0.1 eV, is 0.32 per eV per atom."]}, "run_times": {"this_calculation": ["VASP, vdW-DF2 single point, 4 runs (8 atoms): from 22 s (64 k-points, spin-polarised, light settings) to 57 s (675 k-points) on 16 vCPUs, summing to 2.5 min.", "The learned potential PET-OMat, finite-difference Hessian to precondition DFT's relaxation, 2 runs (8 atoms): 7 to 8 s each on 4 vCPUs (AMD EPYC).", "VASP, vdW-DF2 relaxation, 2 runs (8 atoms): 1.7 min (243 k-points, 4 steps) and 1.7 min (675 k-points, 3 steps) on 16 vCPUs.", "VASP, vdW-DF2 single point with band energies (8 atoms, 576 k-points, bands at 119 k-points): 61 s on 16 vCPUs (Intel Xeon).", "Together these used 1.8 vCPU-hours."]}}